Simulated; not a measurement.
{"material": "amorphous Nb₂O₅ on monolayer MoSe₂", "family": "amorphous insulators on monolayer channels", "design": {"channel": "MoSe2", "host": "Nb", "guest": null, "share": 0.2, "nitrogen": 0}, "what": "one periodic stack of amorphous Nb₂O₅ and monolayer MoSe₂, with two interfaces", "formula": "Mo12Nb34H8O89Se24", "method": "A stack is periodic, with one perfect trigonal prismatic sheet of 12 formula units between the two faces of a film of the insulator. The film was melted and quenched alone by the learned potential PET-MAD, with every mass set to 25 u, and four hydrogens on each face, which extra anions balance (two H₂O in an oxide). Restraints kept it within 21 Å, the anions apart, and each hydrogen on an anion near its face. That potential, with D3's dispersion, laid the sheet on the film and set the stack's height. Then r²SCAN+rVV10 relaxed its atoms for up to about eight steps at Γ, and r²SCAN at one other k-point lined up the sheet and the film's middle by the potentials at their atoms. The insulator's edges are medians over 6 cells of the glass alone, which PET-MAD quenched and r²SCAN relaxed. They are from PBE0 with 1/ε∞ of exact exchange, in one snapshot of PET-MAD's zero-point and 300 K vibrations. The sheet is cut from the 2H crystal, as r²SCAN+rVV10 relaxes that. Its edges are the free sheet's in HSE06, each moved as spin–orbit coupling moves r²SCAN's. The code is our DFT code, but for the crystal, the spin–orbit shifts and the glass's ε∞, which are VASP's.", "check_against_measurements": {"summary": "This method failed its check, against 20 barriers for holes by photoemission on MoS₂ and WS₂ of one or more layers. A change of insulator was 1.31 eV off (root mean square), where 0.5 was allowed and predicting no change gives 1.28. The values were 1.0 eV off, and the worst, one each of TiO₂ and ZnO, 2.5 eV. Three changes of channel on silica were 0.95 eV off, against 0.57. Six conduction edges by internal photoemission were from 0.4 eV too low to 1.4 eV too high. These figures are from before hydrogen was tethered to the anions in the melt. The channel's gap, which the barrier for electrons subtracts, is unchecked, as are the density, the permittivity and the bonds.", "properties": {}}, "caveats": ["The barriers rest on the dipoles of the film's faces, which the potential and the assumed amount of hydrogen set, and the standard errors leave that out. The potential feels no long-range field, and nothing keeps a film unpolarised. So a stack's barriers are for the film's middle, between faces whose own can differ by 2 eV. An insulator that is grown on a sheet may meet it quite differently, and its screening of the sheet's gap isn't included.", "A stack has a gap if r²SCAN gives it over 0.3 eV at its one k-point. The others are averaged in, and the mean is unsound if they are the majority.", "By our own rule, a cell is partly crystallised if its cations' strongest Bragg peak is over half a perfect crystal's. Glassy ones have 0.15 to 0.4 of it, and some lie between.", "The hybrid's gaps of these glasses can miss those of real films by about 2 eV either way. Silica's is 9.9 eV against a measured 8.9 (Afanas'ev and Stesmans, 2000).", "The quick quench leaves defects in some films, such as molecules of water, or silicon with under four anions."], "this_stack": {"electron_barrier_ev": -0.232, "hole_barrier_ev": 3.702, "r2scan_gap_at_one_k_point_ev": 0.997}, "mean_of_all_stacks": {"electron_barrier_ev": -0.175, "hole_barrier_ev": 3.644, "percent_with_a_gap": 100.0}, "partly_crystallised": false, "strongest_bragg_peak_of_the_cations": 0.225, "closest_pair_across_without_hydrogen": {"atoms": "Se–O", "angstrom": 3.05}, "hydrogens_on_no_anion": 0, "oxygens_with_two_or_more_hydrogens": 2, "quench_ps": 15.0, "structure_from_learned_potential": {"lattice_angstrom": [[11.46, 0.0, 0.0], [-5.73, 9.924, 0.0], [0.0, 0.0, 24.511]], "sites_fractional": [["Mo", 0.1763, 0.6593, 0.0612], ["Se", 0.8407, 0.326, 0.997], ["Se", 0.8437, 0.3265, 0.1307], ["Mo", 0.3426, 0.9913, 0.063], ["Se", 0.007, 0.6589, 0.9949], ["Se", 0.0109, 0.66, 0.1301], ["Mo", 0.176, 0.1586, 0.0639], ["Se", 0.8416, 0.8252, 0.9956], ["Se", 0.842, 0.8256, 0.1304], ["Mo", 0.3429, 0.4925, 0.0624], ["Se", 0.0106, 0.1587, 0.9961], ["Se", 0.0086, 0.1595, 0.1308], ["Mo", 0.5106, 0.8252, 0.0617], ["Se", 0.1758, 0.4909, 0.9941], ["Se", 0.1765, 0.4952, 0.129], ["Mo", 0.5093, 0.3254, 0.0637], ["Se", 0.1762, 0.9929, 0.9959], ["Se", 0.176, 0.9911, 0.1311], ["Mo", 0.675, 0.6586, 0.0629], ["Se", 0.3429, 0.3239, 0.9959], ["Se", 0.3427, 0.3268, 0.1309], ["Mo", 0.8426, 0.9925, 0.063], ["Se", 0.5092, 0.6575, 0.9945], ["Se", 0.5089, 0.6594, 0.1303], ["Mo", 0.676, 0.1577, 0.0638], ["Se", 0.344, 0.8268, 0.9941], ["Se", 0.3436, 0.8237, 0.1283], ["Mo", 0.8417, 0.4933, 0.0635], ["Se", 0.5098, 0.1581, 0.9967], ["Se", 0.5093, 0.1577, 0.1306], ["Mo", 0.0088, 0.8259, 0.063], ["Se", 0.6744, 0.4911, 0.9955], ["Se", 0.6758, 0.4935, 0.1309], ["Mo", 0.0099, 0.3259, 0.0629], ["Se", 0.6773, 0.9935, 0.9949], ["Se", 0.6752, 0.9907, 0.1305], ["O", 0.4279, 0.208, 0.5772], ["O", 0.3099, 0.5306, 0.6146], ["O", 0.7603, 0.8195, 0.5004], ["O", 0.2156, 0.164, 0.681], ["O", 0.0673, 0.756, 0.4076], ["O", 0.9704, 0.7425, 0.5123], ["O", 0.3077, 0.3054, 0.7648], ["O", 0.3863, 0.2166, 0.4096], ["Nb", 0.2827, 0.4275, 0.8167], ["Nb", 0.7635, 0.5966, 0.7786], ["Nb", 0.1105, 0.9016, 0.804], ["O", 0.6734, 0.3517, 0.642], ["O", 0.6236, 0.6316, 0.7772], ["O", 0.579, 0.9406, 0.7318], ["O", 0.1331, 0.3566, 0.2391], ["Nb", 0.633, 0.3514, 0.5689], ["O", 0.5585, 0.1023, 0.4074], ["O", 0.8699, 0.8824, 0.604], ["O", 0.6271, 0.5376, 0.5808], ["O", 0.0655, 0.4683, 0.5596], ["Nb", 0.4096, 0.272, 0.7073], ["Nb", 0.0623, 0.1693, 0.5027], ["O", 0.7505, 0.8847, 0.7392], ["O", 0.2556, 0.9142, 0.59], ["Nb", 0.7303, 0.922, 0.5609], ["O", 0.9176, 0.415, 0.7638], ["O", 0.5591, 0.3811, 0.496], ["O", 0.4354, 0.1238, 0.6921], ["O", 0.8221, 0.4819, 0.5469], ["O", 0.4429, 0.4815, 0.3922], ["O", 0.7603, 0.2411, 0.838], ["Nb", 0.1905, 0.6675, 0.4237], ["O", 0.3676, 0.5946, 0.7783], ["O", 0.3642, 0.8638, 0.6684], ["Nb", 0.1022, 0.1944, 0.7352], ["O", 0.2596, 0.2727, 0.4914], ["Nb", 0.4941, 0.5857, 0.6265], ["O", 0.7872, 0.0983, 0.4346], ["O", 0.2919, 0.8456, 0.2425], ["O", 0.136, 0.3547, 0.6975], ["O", 0.7801, 0.3042, 0.4606], ["O", 0.4638, 0.4144, 0.6612], ["O", 0.1354, 0.4849, 0.8221], ["Nb", 0.0347, 0.0048, 0.6267], ["O", 0.9912, 0.9377, 0.872], ["O", 0.5856, 0.7313, 0.575], ["O", 0.921, 0.758, 0.7952], ["Nb", 0.1319, 0.463, 0.2993], ["O", 0.715, 0.5972, 0.4436], ["O", 0.7155, 0.9895, 0.6316], ["Nb", 0.8051, 0.4281, 0.3038], ["O", 0.6569, 0.2099, 0.5472], ["O", 0.8698, 0.6208, 0.3148], ["O", 0.5531, 0.3362, 0.7604], ["O", 0.4266, 0.1825, 0.2524], ["O", 0.3211, 0.6185, 0.4127], ["Nb", 0.3042, 0.0507, 0.5431], ["O", 0.6852, 0.3479, 0.2468], ["O", 0.9765, 0.4675, 0.2716], ["O", 0.1031, 0.2584, 0.8123], ["O", 0.6065, 0.8245, 0.8386], ["O", 0.1079, 0.2561, 0.586], ["O", 0.906, 0.1611, 0.7607], ["O", 0.9463, 0.3836, 0.6499], ["O", 0.2469, 0.0121, 0.8516], ["Nb", 0.6472, 0.6264, 0.5098], ["O", 0.3288, 0.0063, 0.3361], ["Nb", 0.1215, 0.4011, 0.6195], ["O", 0.0654, 0.3467, 0.3549], ["O", 0.3819, 0.8101, 0.783], ["O", 0.1297, 0.0516, 0.5569], ["O", 0.0716, 0.8886, 0.6646], ["Nb", 0.7674, 0.0344, 0.7051], ["Nb", 0.5587, 0.7695, 0.7731], ["O", 0.4598, 0.8064, 0.3219], ["Nb", 0.4373, 0.9857, 0.7364], ["O", 0.167, 0.6829, 0.4983], ["O", 0.3274, 0.5461, 0.3046], ["O", 0.6206, 0.6469, 0.3228], ["Nb", 0.0154, 0.848, 0.4504], ["O", 0.834, 0.0014, 0.3387], ["O", 0.0372, 0.2891, 0.4639], ["Nb", 0.1854, 0.8065, 0.6645], ["O", 0.873, 0.8114, 0.3947], ["Nb", 0.8151, 0.372, 0.6943], ["O", 0.4723, 0.5545, 0.4929], ["Nb", 0.0084, 0.5982, 0.5462], ["O", 0.7371, 0.4771, 0.8348], ["Nb", 0.9417, 0.3022, 0.8144], ["Nb", 0.207, 0.657, 0.7831], ["O", 0.1277, 0.7305, 0.8239], ["Nb", 0.6121, 0.2783, 0.8278], ["Nb", 0.7951, 0.9399, 0.4034], ["Nb", 0.4192, 0.3706, 0.4516], ["O", 0.1432, 0.6495, 0.712], ["O", 0.3204, 0.8504, 0.4094], ["O", 0.804, 0.538, 0.7143], ["O", 0.6242, 0.9668, 0.5168], ["O", 0.5048, 0.2455, 0.8826], ["O", 0.8127, 0.2971, 0.3486], ["O", 0.9951, 0.0258, 0.4509], ["O", 0.6723, 0.4291, 0.357], ["O", 0.4995, 0.0946, 0.7965], ["O", 0.2303, 0.9049, 0.7425], ["O", 0.3593, 0.444, 0.8783], ["O", 0.9616, 0.0855, 0.6766], ["O", 0.0104, 0.5, 0.4219], ["O", 0.0787, 0.0241, 0.7684], ["O", 0.1751, 0.6526, 0.3337], ["O", 0.0566, 0.6688, 0.6149], ["O", 0.8943, 0.0806, 0.5416], ["Nb", 0.3127, 0.8322, 0.3119], ["Nb", 0.4639, 0.6513, 0.3576], ["Nb", 0.3744, 0.0447, 0.4113], ["O", 0.6137, 0.7968, 0.4021], ["O", 0.9711, 0.2845, 0.891], ["Nb", 0.9129, 0.3141, 0.4133], ["O", 0.4397, 0.0535, 0.494], ["O", 0.7205, 0.1888, 0.7098], ["O", 0.5334, 0.6846, 0.685], ["O", 0.2079, 0.9859, 0.4649], ["Nb", 0.6441, 0.1206, 0.4774], ["Nb", 0.7374, 0.6149, 0.3638], ["H", 0.5845, 0.2852, 0.2488], ["H", 0.3949, 0.1437, 0.2886], ["H", 0.3985, 0.103, 0.2303], ["H", 0.2076, 0.3406, 0.2354], ["H", 0.9014, 0.9104, 0.8588], ["H", 0.3288, 0.0855, 0.8677], ["H", 0.0337, 0.0336, 0.8789], ["H", 0.9002, 0.2739, 0.9153]]}, "structure_after_r2scan": {"lattice_angstrom": [[11.46, 0.0, 0.0], [-5.73, 9.924, 0.0], [0.0, 0.0, 24.511]], "sites_fractional": [["Mo", 0.2256, 0.6755, 0.0643], ["Se", 0.8912, 0.3423, 1.0], ["Se", 0.8935, 0.3427, 0.1335], ["Mo", 0.3927, 0.0081, 0.0645], ["Se", 0.0582, 0.6755, 0.9969], ["Se", 0.0601, 0.6762, 0.133], ["Mo", 0.2264, 0.1753, 0.0647], ["Se", 0.891, 0.8413, 0.9978], ["Se", 0.8919, 0.8413, 0.1328], ["Mo", 0.3924, 0.509, 0.0642], ["Se", 0.06, 0.1752, 0.997], ["Se", 0.0602, 0.1752, 0.1327], ["Mo", 0.5598, 0.8419, 0.0641], ["Se", 0.2252, 0.5082, 0.9965], ["Se", 0.2269, 0.5104, 0.1324], ["Mo", 0.5596, 0.3417, 0.0653], ["Se", 0.2258, 0.0085, 0.9968], ["Se", 0.2262, 0.0085, 0.1325], ["Mo", 0.7244, 0.6744, 0.0649], ["Se", 0.3936, 0.3416, 0.9969], ["Se", 0.3923, 0.343, 0.1324], ["Mo", 0.8927, 0.0091, 0.0652], ["Se", 0.559, 0.6748, 0.9963], ["Se", 0.5582, 0.6752, 0.1324], ["Mo", 0.7252, 0.1739, 0.0662], ["Se", 0.3928, 0.8419, 0.9962], ["Se", 0.3937, 0.8416, 0.1318], ["Mo", 0.8923, 0.5105, 0.0656], ["Se", 0.5609, 0.1753, 0.9977], ["Se", 0.5577, 0.1735, 0.133], ["Mo", 0.0591, 0.8418, 0.0649], ["Se", 0.7252, 0.508, 0.9971], ["Se", 0.7255, 0.5098, 0.1331], ["Mo", 0.0605, 0.3422, 0.0652], ["Se", 0.7269, 0.0101, 0.9972], ["Se", 0.7252, 0.0066, 0.1333], ["O", 0.413, 0.211, 0.5784], ["O", 0.2952, 0.5329, 0.6145], ["O", 0.7492, 0.8221, 0.4989], ["O", 0.1989, 0.1493, 0.677], ["O", 0.0592, 0.7573, 0.4063], ["O", 0.9531, 0.7333, 0.508], ["O", 0.2925, 0.2932, 0.7599], ["O", 0.3766, 0.2207, 0.4057], ["Nb", 0.2714, 0.4157, 0.8136], ["Nb", 0.7422, 0.586, 0.7772], ["Nb", 0.0894, 0.8853, 0.8007], ["O", 0.6546, 0.3426, 0.6436], ["O", 0.6016, 0.6196, 0.7752], ["O", 0.5607, 0.931, 0.7287], ["O", 0.1155, 0.3384, 0.2504], ["Nb", 0.6263, 0.3515, 0.57], ["O", 0.5432, 0.1016, 0.4064], ["O", 0.8511, 0.8711, 0.6017], ["O", 0.6176, 0.5359, 0.581], ["O", 0.0534, 0.4599, 0.5546], ["Nb", 0.3948, 0.2624, 0.702], ["Nb", 0.0561, 0.1688, 0.5032], ["O", 0.7328, 0.8753, 0.7388], ["O", 0.2428, 0.9261, 0.591], ["Nb", 0.7179, 0.9239, 0.5595], ["O", 0.9107, 0.4089, 0.7616], ["O", 0.5442, 0.3693, 0.495], ["O", 0.4185, 0.1113, 0.6893], ["O", 0.8079, 0.4761, 0.5474], ["O", 0.4671, 0.5007, 0.3928], ["O", 0.7476, 0.2341, 0.8344], ["Nb", 0.1891, 0.6713, 0.427], ["O", 0.3483, 0.5805, 0.7735], ["O", 0.347, 0.8514, 0.6635], ["Nb", 0.0873, 0.1845, 0.7323], ["O", 0.2535, 0.2634, 0.4906], ["Nb", 0.4795, 0.5819, 0.6243], ["O", 0.7823, 0.1127, 0.436], ["O", 0.2578, 0.8165, 0.2439], ["O", 0.1188, 0.3422, 0.6953], ["O", 0.7562, 0.306, 0.4629], ["O", 0.4453, 0.4098, 0.6583], ["O", 0.1217, 0.4724, 0.82], ["Nb", 0.0159, 0.9852, 0.6264], ["O", 0.99, 0.9189, 0.8732], ["O", 0.5756, 0.7298, 0.5734], ["O", 0.8981, 0.7482, 0.7937], ["Nb", 0.1167, 0.461, 0.3021], ["O", 0.7029, 0.5927, 0.4465], ["O", 0.7025, 0.9856, 0.6306], ["Nb", 0.795, 0.4368, 0.3059], ["O", 0.6379, 0.2019, 0.5489], ["O", 0.848, 0.6221, 0.3217], ["O", 0.5354, 0.3239, 0.7566], ["O", 0.4177, 0.2054, 0.2547], ["O", 0.316, 0.6188, 0.4162], ["Nb", 0.2914, 0.0588, 0.5421], ["O", 0.6758, 0.3518, 0.2498], ["O", 0.9659, 0.4724, 0.2747], ["O", 0.0906, 0.2474, 0.8094], ["O", 0.5804, 0.8127, 0.8358], ["O", 0.1015, 0.2602, 0.5834], ["O", 0.8932, 0.1499, 0.7589], ["O", 0.9325, 0.3799, 0.647], ["O", 0.2358, 0.992, 0.8447], ["Nb", 0.6395, 0.6306, 0.5119], ["O", 0.311, 0.0012, 0.3344], ["Nb", 0.1089, 0.4013, 0.6175], ["O", 0.0532, 0.3662, 0.3645], ["O", 0.3584, 0.7928, 0.7778], ["O", 0.1093, 0.0456, 0.5563], ["O", 0.0424, 0.8613, 0.6637], ["Nb", 0.7513, 0.0251, 0.705], ["Nb", 0.5357, 0.7587, 0.7704], ["O", 0.4459, 0.8089, 0.3214], ["Nb", 0.4133, 0.9702, 0.7332], ["O", 0.1773, 0.7056, 0.5013], ["O", 0.3122, 0.5465, 0.3084], ["O", 0.6083, 0.6594, 0.3201], ["Nb", 0.9996, 0.8441, 0.4478], ["O", 0.8257, 0.0076, 0.3411], ["O", 0.0301, 0.2925, 0.4682], ["Nb", 0.1679, 0.7918, 0.6582], ["O", 0.8539, 0.8092, 0.396], ["Nb", 0.8039, 0.3667, 0.6938], ["O", 0.4622, 0.5486, 0.4953], ["Nb", 0.0, 0.587, 0.5343], ["O", 0.7171, 0.466, 0.8326], ["Nb", 0.9295, 0.2917, 0.8136], ["Nb", 0.1829, 0.6367, 0.7771], ["O", 0.1012, 0.7098, 0.8161], ["Nb", 0.596, 0.2665, 0.8243], ["Nb", 0.7862, 0.9454, 0.4055], ["Nb", 0.4163, 0.3727, 0.4509], ["O", 0.1268, 0.6318, 0.7045], ["O", 0.3128, 0.8519, 0.4103], ["O", 0.7903, 0.5304, 0.7138], ["O", 0.6111, 0.9656, 0.5143], ["O", 0.4868, 0.2269, 0.8786], ["O", 0.8104, 0.3196, 0.3565], ["O", 0.9837, 0.0277, 0.4501], ["O", 0.6456, 0.4224, 0.3553], ["O", 0.488, 0.0836, 0.7911], ["O", 0.2097, 0.8887, 0.7377], ["O", 0.3505, 0.4321, 0.8744], ["O", 0.9452, 0.0706, 0.6748], ["O", 0.9974, 0.5084, 0.4464], ["O", 0.0654, 0.0125, 0.7655], ["O", 0.1596, 0.6474, 0.3403], ["O", 0.0546, 0.6646, 0.6036], ["O", 0.8827, 0.0779, 0.5412], ["Nb", 0.2912, 0.8253, 0.3125], ["Nb", 0.457, 0.6611, 0.3563], ["Nb", 0.3579, 0.0461, 0.4097], ["O", 0.603, 0.8054, 0.4029], ["O", 0.9547, 0.2689, 0.8886], ["Nb", 0.9019, 0.3215, 0.4215], ["O", 0.4252, 0.0577, 0.4928], ["O", 0.7118, 0.1837, 0.7086], ["O", 0.5216, 0.6799, 0.6827], ["O", 0.1957, 0.9881, 0.4623], ["Nb", 0.6265, 0.1212, 0.477], ["Nb", 0.7014, 0.603, 0.3669], ["H", 0.5733, 0.2945, 0.2516], ["H", 0.3826, 0.1458, 0.2864], ["H", 0.3835, 0.1462, 0.2234], ["H", 0.1891, 0.3266, 0.2391], ["H", 0.8971, 0.8972, 0.8698], ["H", 0.3088, 0.0617, 0.8662], ["H", 0.0388, 0.0063, 0.8906], ["H", 0.8937, 0.2754, 0.9144]]}, "definitions": "The barrier for holes is the channel's valence edge less the insulator's, and that for electrons is the insulator's conduction edge less the channel's. By our own rule, the glass's valence edge passes over one filled level for every 20 anions, which in oxides usually puts it 0.2 to 0.7 eV under the highest, and with nitrogen can put it further. Its conduction edge passes over up to as many empty levels that are spread over fewer than ten atoms.", "run_times": ["r²SCAN and HSE06 on the channel in our DFT code, 2 runs (3 to 12 atoms): 10 to 58 s each on 16 vCPUs (AMD EPYC).", "melt, quench and vibrations of the glass with PET-MAD, 6 runs (98 atoms): 1,696 to 1,790 s each on 4 vCPUs (Intel Xeon).", "r²SCAN relaxation of the glass in our DFT code, 6 runs (98 atoms): 217 to 749 s each on 16 vCPUs (AMD EPYC, Intel Xeon).", "levels of the glass in our DFT code, once with HSE06 and twice with dielectric-dependent PBE0, 6 runs (98 atoms): 242 to 459 s each on 16 vCPUs (AMD EPYC).", "melt and quench of the film with PET-MAD, 16 runs (131 atoms): 1,383 to 2,954 s each on 4 vCPUs (AMD EPYC, Intel Xeon).", "relaxation of the sheet on the film with PET-MAD and D3, 16 runs (167 atoms): 237 to 698 s each on 4 vCPUs (AMD EPYC, Intel Xeon).", "r²SCAN+rVV10 relaxation of the stack in our DFT code, 16 runs (167 atoms): 83 to 204 s each on 16 vCPUs (AMD EPYC, Intel Xeon)."]}